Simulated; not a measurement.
{"formula": "Th3NpN6", "space_group": "R-3", "property": "Mössbauer parameters", "of": {"nucleus": "237Np"}, "method": {"name": "r²SCAN", "program": "dft", "known_error": "In our tests its isomer shifts missed 6 measured ones by 6 mm/s on average, of a range of 92."}, "notes": ["The parameters are for atoms at rest. They are calculated with harder PAW data than usual. Velocities are for the γ ray of 59.54 keV. The coupling is eQVzz, for the ground level's tabulated quadrupole moment Q of +3886 mb (Stone, IAEA, INDC(NDS)-0833, 2021). A site's number counts its element's sites in the structure's order.", "The isomer shift is against NpAl₂, from the density at the nucleus by a straight line that is fitted to the measured shifts of 6 sites. So few sites, of which only one is in a metal, make the known error itself unsure. The one of Np(VI) was missed by 16 mm/s when it was left out of the fit. We haven't compared this nucleus's calculated couplings with measured ones.", "Spin–orbit coupling is left out, which can move the gradients at and beside Th and Np. In our tests it moved some heavy elements' by next to nothing, and Bi's in Bi₂Se₃ by over half.", "The gradients are those of the magnetic state, whose order, uneven filling of the orbitals or slight distortion can give a site a gradient or an asymmetry that the structure's symmetry forbids.", "The remaining notes are on the crystal's structure and ground state.", "A partly filled 5f shell has several states in r²SCAN, and a calculation can end in one that is up to 0.1 eV per atom above the lowest, with another gap and another ranking of the magnetic orders.", "The ground state's moments on neptunium are the spins alone, without the orbital moments that spin–orbit coupling brings. The real moments on neptunium, and their order, may be quite different, or they may vanish.", "r²SCAN puts the filled 5f levels of neptunium too high and the empty ones too low, so the real gap may be much wider than r²SCAN's.", "With spin–orbit coupling a gap in r²SCAN is usually too narrow, so it needn't be nearer the real one than the gap without.", "r²SCAN can choose the wrong magnetic order, or give one to a crystal that really has none."], "caution": "The crystal's structure or ground state is in some doubt; see the notes after the results.", "values": {"sites": {"Np1": {"isomer_shift_mm_per_s": -51, "quadrupole_coupling_mm_per_s": null}, "Np2": {"isomer_shift_mm_per_s": -47, "quadrupole_coupling_mm_per_s": null}}, "mean_isomer_shift_mm_per_s": -49}, "structure": {"cell": {"a": 10.056, "c": 11.686}, "sites": [["Th", "18f", 0.0377, 0.2661, 0.2103], ["Np", "3a", 0, 0, 0], ["Np", "3b", 0, 0, 0.5], ["N", "18f", 0.026, 0.179, 0.8813], ["N", "18f", 0.0332, 0.2062, 0.4092]], "relaxed_in": "r²SCAN", "starting_structure": "a calculated one from the Alexandria database"}, "ground_state": {"method": "r²SCAN", "program": "dft", "energy_above_hull_meV_per_atom": 0, "magnetic_order": "ferrimagnetic", "kind_of_order_is_decided_in_this_method": false}, "notes_on_the_results": {"notes": ["At Np1 the calculation gives a quadrupole coupling eQVzz of −103.77 mm/s, from Vzz = −53.0 along c and η = 0, with Vzz in 10²¹ V/m².", "At Np2 the calculation gives a quadrupole coupling eQVzz of +108.56 mm/s, from Vzz = +55.5 along c and η = 0, with Vzz in 10²¹ V/m².", "No quadrupole coupling is given as a value, since the f shell may be partly filled, and this calculation can't be relied on for which of its orbitals are filled.", "No hyperfine field is given, since at Np it usually comes mostly from the 5f electrons' orbital moment, which needs spin–orbit coupling.", "The remaining notes are on the crystal's structure and ground state.", "The magnetic order is undecided, since the lowest states are too close to rank with confidence."]}, "run_times": {"this_property": ["r²SCAN single point with electric field gradients (20 atoms, 128 k-points, spin-polarised, 800 eV cutoff): 2.3 min on 16 vCPUs (Intel Xeon)."]}}